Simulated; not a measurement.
{"formula": "ScFeNiSi2", "space_group": "I-4m2", "property": "altermagnetism and spin splitting", "method": {"name": "r²SCAN", "program": "dft", "known_error": "Its classing of a given order agreed with a second analysis for all 137 antiferromagnets in our tests, so it is as sure as the calculated order and structure."}, "notes": ["In the calculated order, spins are opposed in all of the Fe–Fe pairs at 3.84 Å and in none at 5.42 Å. The real crystal's pattern can be another.", "The remaining notes are on the crystal's structure and ground state.", "r²SCAN puts the magnetic metals Cr, Fe and Co too low in energy beside many of their compounds, so one that has been made can seem unstable, most of all where that element is among its competing phases.", "r²SCAN can give a metal moments that are too large, or that the real one lacks, and can choose the wrong order."], "caution": "The crystal's structure or ground state is in some doubt; see the notes after the results.", "values": {"is_altermagnet": false, "largest_spin_moment_within_a_sphere_μB": 1.57}, "structure": {"cell": {"a": 3.836, "c": 9.466}, "sites": [["Sc", "2a", 0, 0, 0], ["Fe", "2c", 0, 0.5, 0.25], ["Ni", "2d", 0, 0.5, 0.75], ["Si", "4e", 0, 0, 0.3752]], "relaxed_in": "r²SCAN", "starting_structure": "a calculated one from the Alexandria database"}, "ground_state": {"method": "r²SCAN", "program": "dft", "energy_above_hull_meV_per_atom": 43, "magnetic_order": "antiferromagnetic"}, "notes_on_the_results": {"notes": ["It isn't an altermagnet, since a translation takes one spin's atoms to the other's, which makes the two spins' bands the same at every k-point. None of the orders that were searched is one.", "The remaining notes are on the crystal's structure and ground state.", "In its magnetic order, a distortion strains the crystal by up to 0.2%, which is averaged out in the structure that is given."]}}